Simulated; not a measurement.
{"formula": "Sr3V2S8", "space_group": "R-3m", "property": "effective masses", "method": {"name": "r²SCAN without spin–orbit coupling or phonons, as the bare bands' conductivity masses, averaged over each edge's carriers at 300 K", "program": "The DFT code and BoltzTraP2 26.3.1", "known_error": "In our tests against HSE06 with spin–orbit coupling, r²SCAN's mean masses were 8% off for the electrons of 12 semiconductors and 13% off for the holes of nine, which were mostly too light."}, "notes": ["A carrier's mass is the harmonic mean over directions.", "The distance to the next band is the least at one k-point, among the states within 0.1 eV of the edge.", "Values are capped at 50 mₑ. A heavier mass is only rough, and the interpolation's noise can make it far too light.", "Coordinates of k are in the reciprocal axes of the conventional cell.", "The remaining notes are on the crystal's structure and ground state.", "The gap in r²SCAN is typically 20 to 30% too narrow, by our tests."], "values": {"electron_mass_mₑ": 2.3, "electron_masses_by_direction_mₑ": {"in the ab plane": 2.1, "along c": 2.7}, "electron_density_of_states_mass_mₑ": 5.4, "effective_density_of_conduction_states_at_300_K_per_cm3": 3.2e+20, "conduction_bottom_at": "zone-boundary point k = (0.5, 0, 0.5)", "distance_to_the_next_conduction_band_eV": 0.17, "hole_mass_mₑ": 0.67, "hole_masses_by_direction_mₑ": {"in the ab plane": 0.45, "along c": "over 50"}, "hole_density_of_states_mass_mₑ": 1.5, "effective_density_of_valence_states_at_300_K_per_cm3": 4.6e+19, "valence_top_at": "Γ", "distance_to_the_next_valence_band_eV": 0.18}, "structure": {"cell": {"a": 6.613, "c": 25.103}, "sites": [["Sr", "3a", 0, 0, 0], ["Sr", "6c", 0, 0, 0.2068], ["V", "6c", 0, 0, 0.4062], ["S", "6c", 0, 0, 0.3218], ["S", "18h", 0.1597, 0.8403, 0.1039]], "relaxed_in": "r²SCAN", "starting_structure": "a calculated one from the Open Quantum Materials Database"}, "ground_state": {"method": "r²SCAN", "program": "dft", "energy_above_hull_meV_per_atom": 51, "magnetic_order": "none"}, "notes_on_the_results": {"notes": ["Holes, whose edge lies at Γ: 0.45 mₑ in the ab plane and 200 along c, with a harmonic mean of 0.67. Their density-of-states mass, with all bands and valleys, is 1.49 mₑ. At the edge's own wavevector, the next band lies 0.36 eV lower. Among the states within 0.1 eV of the edge, that vertical distance falls to about 0.18 eV."]}, "run_times": {"this_property": ["r²SCAN single point with band energies (13 atoms, 36 k-points, bands at 28 k-points): 15 s on 4 vCPUs (AMD EPYC).", "r²SCAN single point with band energies, 4 runs (13 atoms, 36 k-points): from 9 s (bands at 320 k-points) to 22 s (bands at 180 k-points) on 16 vCPUs (AMD EPYC), summing to 62 s.", "BoltzTraP2, band interpolation and Boltzmann transport (13 atoms, 8 bands, 377 irreducible k-points): 8 s on 4 vCPUs (AMD EPYC).", "Together these used 18 vCPU-minutes."]}}